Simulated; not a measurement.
{"formula": "Ca2LaAlO", "space_group": "P4/mmm", "property": "relaxed structure and formation energy", "method": {"name": "r²SCAN", "program": "dft", "known_error": "On compounds other than oxides and halides in our tests, it missed measured formation enthalpies by 0.06 eV per atom and volumes by 1.6% on average. Its competing phases and elements may have used any of our builds. Put on one zero, their energies agreed within 0.13 meV per atom in nine of ten, but about one magnetic run in fifty ended in another state."}, "notes": ["A learned potential took the relaxation's first steps, and DFT finished it. No distortion of lower symmetry was looked for, except any that an order of spins or orbitals brings, so the crystal may be unstable against one.", "The hull is built from a list of measured and predicted phases of these elements, in the same method. Most of those were relaxed by a learned potential and then loosely by DFT, which in a few left the potential's cell as it was.", "The states at the Fermi level are averaged over about 0.1 eV.", "The formation energy is relative to fcc Ca, double hcp La, fcc Al and O₂ molecules.", "Our list of phases has no other structure of this formula, so none was compared."], "caution": "Some of these results are doubtful; see the notes after them.", "values": {"formation_energy_eV_per_atom": -1.447, "energy_above_hull_meV_per_atom": 37, "cohesive_energy_eV_per_atom": 4.35, "band_gap_eV": 0.0, "states_at_fermi_level_per_eV_per_atom": 0.15, "unenhanced_sommerfeld_coefficient_mJ_per_K2_per_mol_of_atoms": 0.36, "density_g_per_cm3": 3.69, "volume_Å3_per_atom": 23.6, "magnetic_order": "none", "dimensions_of_bonding": 3, "is_polar": false, "nearest_neighbours_Å": {"Ca–O": 2.41, "La–O": 2.54, "La–Al": 3.41}, "neighbours": {"Ca": "2 O at 2.41 Å (180° apart), 4 Ca at 3.41 Å, 4 La at 3.50 Å and 4 Al at 3.50 Å", "La": "2 O at 2.54 Å (180° apart) and 4 Al at 3.41 Å", "Al": "4 La at 3.41 Å and 8 Ca at 3.50 Å [cuboctahedron]", "O": "4 Ca at 2.41 Å and 2 La at 2.54 Å [OCa₄La₂ octahedron]"}, "lowest_mixture_of_other_formulas": [{"formula": "CaLaAl", "space_group": "P6_3/mmc", "share_of_atoms": 0.6, "formation_energy_eV_per_atom": -0.328, "structure_is_from": "OQMD"}, {"formula": "CaO", "space_group": "Fm-3m", "share_of_atoms": 0.4, "formation_energy_eV_per_atom": -3.219, "structure_is_from": "the Materials Project"}], "energy_above_that_mixture_meV_per_atom": 37}, "structure": {"cell": {"a": 4.822, "c": 5.075}, "sites": [["Ca", "2e", 0, 0.5, 0.5], ["La", "1a", 0, 0, 0], ["Al", "1c", 0.5, 0.5, 0], ["O", "1b", 0, 0, 0.5]], "relaxed_in": "r²SCAN", "before_relaxation": {"source": "a calculated one from the Alexandria database", "space_group": "P4/mmm", "cell": {"a": 4.847, "c": 5.07}, "sites": [["Ca", "2e", 0, 0.5, 0.5], ["La", "1a", 0, 0, 0], ["Al", "1c", 0.5, 0.5, 0], ["O", "1b", 0, 0, 0.5]]}}, "notes_on_the_results": {"notes": ["No moments survive from a start with parallel spins.", "It has no gap, as the valence and conduction bands overlap, by at least 0.24 eV.", "Its bands, in r²SCAN, touch or overlap only slightly, and that functional can close a real gap."]}, "run_times": {"relaxation_and_ground_state": ["The learned potential PET-MAD, first guess at the structure, which DFT may not use (5 atoms): 13 s on 4 vCPUs (AMD EPYC).", "r²SCAN single point, 4 runs (5 atoms): from 5 s (250 k-points, light settings) to 10 s (5×5×5 k-mesh, spin-polarised) on 4 vCPUs (AMD EPYC), summing to 30 s.", "r²SCAN relaxation (5 atoms, 320 k-points, 4 steps): 12 s on 4 vCPUs (AMD EPYC).", "r²SCAN single point with band energies, 3 runs (5 atoms, 360 k-points): from 7 s (bands at 11 k-points) to 11 s (bands at 193 k-points) on 4 vCPUs (AMD EPYC), summing to 26 s.", "r²SCAN single point with band energies (5 atoms, 360 k-points, bands at 560 k-points): 8 s on 16 vCPUs (AMD EPYC).", "Together these used 7.5 vCPU-minutes."]}}